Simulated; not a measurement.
{"formula": "Sr2Cu16Zn", "space_group": "R3m", "property": "relaxed structure and formation energy", "method": {"name": "r²SCAN", "program": "dft", "known_error": "On alloys and other crystals with few anions or none in our tests, it missed measured formation enthalpies by 0.05 eV per atom and volumes by 1.5% on average. Its competing phases and elements may have used any of our builds. Put on one zero, their energies agreed within 0.13 meV per atom in nine of ten, but about one magnetic run in fifty ended in another state."}, "notes": ["A learned potential took the relaxation's first steps, and DFT finished it. No distortion of lower symmetry was looked for, except any that an order of spins or orbitals brings, so the crystal may be unstable against one.", "The hull is built from a list of measured and predicted phases of these elements, in the same method. Most of those were relaxed by a learned potential and then loosely by DFT, which in a few left the potential's cell as it was.", "In our tests the cohesive energies of 22 transition metals missed by 0.4 eV per atom on average, and a compound carries its elements' errors in proportion.", "The states at the Fermi level are averaged over about 0.1 eV.", "A label such as Sr1 counts that element's sites, in the structure's order.", "The formation energy is relative to fcc Sr (ferromagnetic in r²SCAN, unlike the real metal; the moments lower that metal by about 8 meV per Sr atom), fcc Cu and hcp Zn.", "Our list of phases has no other structure of this formula, so none was compared."], "values": {"formation_energy_eV_per_atom": -0.035, "energy_above_hull_meV_per_atom": 23, "cohesive_energy_eV_per_atom": 3.58, "band_gap_eV": 0.0, "states_at_fermi_level_per_eV_per_atom": 0.3, "unenhanced_sommerfeld_coefficient_mJ_per_K2_per_mol_of_atoms": 0.7, "density_g_per_cm3": 7.74, "volume_Å3_per_atom": 14.2, "magnetic_order": "none", "dimensions_of_bonding": 3, "is_polar": true, "nearest_neighbours_Å": {"Cu–Zn": 2.41, "Cu–Cu": 2.45, "Sr–Cu": 3.09}, "neighbours": {"Sr1": "18 Cu at 3.10 to 3.38 Å, 1 Zn at 3.16 Å and 1 Sr at 3.86 Å", "Sr2": "19 Cu at 3.09 to 3.33 Å and 1 Sr at 3.86 Å", "Cu1": "1 Zn at 2.41 Å, 12 Cu (3 at 2.62, 3 at 2.64 and 6 at 2.77 Å) and 1 Sr at 3.09 Å", "Cu2": "8 Cu at 2.47 to 2.68 Å, 1 Zn at 2.63 Å and 3 Sr (1 at 3.15, 1 at 3.25 and 1 at 3.26 Å) [distorted icosahedron]", "Cu3": "9 Cu at 2.45 to 2.64 Å, 1 Zn at 2.65 Å and 2 Sr at 3.33 and 3.38 Å [icosahedron]", "Cu4": "9 Cu at 2.46 to 2.69 Å and 3 Sr (1 at 3.13, 1 at 3.21 and 1 at 3.30 Å) [distorted icosahedron]", "Cu5": "9 Cu at 2.45 to 2.77 Å, 1 Zn at 2.77 Å and 2 Sr at 3.09 and 3.10 Å [distorted icosahedron]", "Zn": "13 Cu at 2.41 to 2.77 Å and 1 Sr at 3.16 Å"}, "lowest_mixture_of_other_formulas": [{"formula": "SrCu13", "space_group": "Fm-3c", "share_of_atoms": 0.792, "formation_energy_eV_per_atom": -0.031, "structure_is_by_analogy": true}, {"formula": "SrCu2Zn", "space_group": "R-3m", "share_of_atoms": 0.19, "formation_energy_eV_per_atom": -0.161, "structure_is_from": "OQMD"}, {"formula": "SrCu9Zn4", "space_group": "I4/mcm", "share_of_atoms": 0.018, "formation_energy_eV_per_atom": -0.118, "structure_is_from": "Alexandria"}], "energy_above_that_mixture_meV_per_atom": 23}, "structure": {"cell": {"a": 8.641, "c": 12.52}, "sites": [["Sr", "3a", 0, 0, 0], ["Sr", "3a", 0, 0, 0.3087], ["Cu", "3a", 0, 0, 0.5554], ["Cu", "9b", 0.1626, 0.8374, 0.8282], ["Cu", "9b", 0.1662, 0.8338, 0.4854], ["Cu", "9b", 0.1713, 0.8287, 0.1432], ["Cu", "18c", -0.0001, 0.2886, 0.6517], ["Zn", "3a", 0, 0, 0.7478]], "relaxed_in": "r²SCAN", "before_relaxation": {"source": "a calculated one from the Alexandria database", "space_group": "R3m", "cell": {"a": 8.747, "c": 12.676}, "sites": [["Sr", "3a", 0, 0, 0], ["Sr", "3a", 0, 0, 0.3096], ["Cu", "3a", 0, 0, 0.5555], ["Cu", "9b", 0.1629, 0.8371, 0.8294], ["Cu", "9b", 0.1663, 0.8337, 0.4863], ["Cu", "9b", 0.1711, 0.8289, 0.1434], ["Cu", "18c", 0, 0.289, 0.6525], ["Zn", "3a", 0, 0, 0.7484]]}}, "notes_on_the_results": {"notes": ["The relaxed crystal is itself among the listed phases, one from Alexandria.", "No lower state came from starting with parallel spins."]}, "run_times": {"relaxation_and_ground_state": ["The learned potential PET-MAD, first guess at the structure, which DFT may not use (19 atoms): 6 s on 4 vCPUs (AMD EPYC).", "r²SCAN single point, 4 runs (19 atoms): from 30 s (112 k-points, light settings) to 98 s (112 k-points, spin-polarised, light settings) on 4 vCPUs (Intel Xeon), summing to 4.1 min.", "r²SCAN single point (19 atoms, 400 k-points): 36 s on 16 vCPUs (Intel Xeon).", "r²SCAN relaxation, 2 runs (19 atoms): 34 s (175 k-points, 5 steps) and 63 s (400 k-points, 4 steps) on 16 vCPUs (Intel Xeon).", "r²SCAN single point with band energies (19 atoms, 175 k-points, bands at 98 k-points): 57 s on 16 vCPUs (Intel Xeon).", "Together these used 67 vCPU-minutes."]}}